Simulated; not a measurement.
{"formula": "Li2MnSn3O8", "space_group": "R-3m", "property": "refractive index and optical absorption", "method": {"name": "r²SCAN+U by independent particles, moved to HSE06's gap, without excitons, local fields, phonons or spin–orbit coupling", "program": "dft", "known_error": "We have no test on magnets, and in our tests on 54 other crystals with direct gaps over 1.2 eV, it missed the refractive index measured below the gap by 3% on average."}, "notes": ["In a magnet one shift for all transitions is crude, and those within an ion's own shell, which colour many such crystals, are missing.", "The onsets share the error of HSE06's gap. In our tests on eight chalcogenides of divalent manganese, HSE06 missed the measured gap by 0.3 eV on average, and was about 1 eV too narrow in the one oxide.", "The remaining notes are on the crystal's structure and ground state.", "In our tests on oxides of divalent Mn or Ni, the gap in r²SCAN with a U was mostly too narrow, by up to 1.8 eV.", "r²SCAN+U can choose the wrong magnetic order, or give one to a crystal that really has none."], "structure": {"cell": {"a": 6.242, "c": 15.41}, "sites": [["Li", "6c", 0, 0, 0.3853], ["Mn", "3a", 0, 0, 0], ["Sn", "9d", 0.5, 0, 0.5], ["O", "6c", 0, 0, 0.24], ["O", "18h", 0.1533, 0.8467, 0.0935]], "relaxed_in": "r²SCAN+U (U = 1.7 eV on Mn)", "starting_structure": "a calculated one, made by putting other elements into a structure from the Materials Project or the Crystallography Open Database and relaxing it with the learned potential PET-OMat"}, "values": {"refractive_index_at_long_wavelengths": 1.83, "electronic_permittivity": 3.37, "refractive_index_at_589_nm": 1.87, "refractive_index_at_589_nm_by_polarisation": {"across c": 1.88, "along c": 1.85}, "birefringence_at_long_wavelengths": 0.024, "birefringence_at_589_nm": 0.023, "abbe_number": null, "onset_of_direct_absorption_at_1_per_μm_eV": 4.61, "onset_above_band_gap_eV": 2.43, "onset_of_direct_absorption_at_10_per_μm_eV": 5.17, "direct_absorption_at_589_nm_per_μm": 0, "efficiency_of_an_ideal_solar_cell_0.5_μm_thick_by_direct_absorption_percent": 2.1}, "ground_state": {"method": "r²SCAN+U", "program": "dft", "energy_above_hull_meV_per_atom": 28, "magnetic_order": "antiferromagnetic"}, "notes_on_the_results": {"notes": ["Every transition is moved up by 0.95 eV, which makes the least direct gap 2.20 eV, as in HSE06. That is also its band gap, to within 0.02 eV.", "The transition across r²SCAN+U's least direct gap is forbidden or nearly so: its Kane energy 2|p|²/m is under 0.01 eV. The first transition at that point whose mean Kane energy is 1 eV or more lies 2.50 eV higher.", "Direct absorption that is under 1 per μm, but can still matter in a thick piece, begins at the least direct gap of 2.20 eV.", "Some polarisation reaches 1 per μm at 4.37 eV, and at 4.63 eV all of them do, a spread of 0.26 eV. By axis, it is first reached at 4.63 eV across c and 4.37 eV along c. In between, the strongest absorption falls back to 1.1 per μm, at 4.52 eV.", "Up to 9 eV, the mean ε₂, smoothed by 0.1 eV, has a peak of 2.1 at 6.9 eV.", "The mean index rises by 0.0267 from 656 to 486 nm, for an Abbe number of 32.5, which doesn't count, since the crystal absorbs at or near those wavelengths.", "Sunlight (AM1.5G) offers 11.0 mA/cm² above the band gap of 2.18 eV, of which a film 500 nm thick on a mirror, with no reflection at its front, absorbs 1.3. With only the radiative loss of a perfect absorber with that gap, a film's efficiency would be 2.1%."]}, "run_times": {"this_property": ["HSE06 single point with band energies (28 atoms, 25 k-points, bands at 3 k-points, spin-polarised): 52 s on 16 vCPUs (AMD EPYC).", "r²SCAN+U single point with independent-particle optics (28 atoms, 108 k-points, 199 bands, k·p interpolation between the k-points, spin-polarised): 47 s on 16 vCPUs (AMD EPYC).", "r²SCAN+U single point with independent-particle optics (28 atoms, 108 k-points, 1 k-point for the optics, 46 empty bands, spin-polarised): 22 s on 16 vCPUs (AMD EPYC).", "Together these used 32 vCPU-minutes."]}}